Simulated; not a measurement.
{"formula": "ZnIn7", "space_group": "Fm-3m", "property": "Bader charges", "method": {"name": "r²SCAN, with Bader's analysis of the density", "program": "our DFT code", "known_error": "In our tests on over 100 crystals, our DFT code's and VASP's mean charges of an element differed by 0.01 e in the median, and by about 0.3 e at most, in perchlorates, where our DFT code's match a calculation with all the electrons."}, "notes": ["A Bader charge is not an oxidation state: in a salt it's usually smaller, and in an alloy it also counts how the atoms share the space.", "Our own script averages the atoms' charges, and gives any maximum of the density on a bond between two like atoms of a non-metal or metalloid to those atoms.", "Electrons between the atoms, as in an electride, count as an atom's unless the density has a maximum there."], "values": {"mean_charges_e": {"Zn": -0.09, "In": 0.01}, "mean_basin_volumes_Å3": {"Zn": 21.5, "In": 25.5}}, "structure": {"cell": {"a": 9.283}, "sites": [["Zn", "4a", 0, 0, 0], ["In", "4b", 0.5, 0.5, 0.5], ["In", "24d", 0, 0.25, 0.25]], "relaxed_in": "r²SCAN", "starting_structure": "a calculated one from the Alexandria database"}, "ground_state": {"method": "r²SCAN", "program": "our DFT code", "energy_above_hull_meV_per_atom": 76, "magnetic_order": "none"}, "run_times": {"this_property": ["Our DFT code, r²SCAN single point with Bader charges (8 atoms, 432 k-points): 5 s on 4 vCPUs (AMD EPYC)."]}}